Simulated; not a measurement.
{"step": "SiBr3CH3* → SiBr2CH3* + Br*", "face": "TaSi₂(10-12)", "about": "Part of a network of reactions for the thermal atomic layer deposition of TaSi2 on itself. The slab was cut from the crystal at rev-vdW-DF2's lattice (a = 4.800, c = 6.586 Å), and is 7.6 Å thick, with its lowest 52% of atoms held and Si outermost. In rev-vdW-DF2 it had the lowest surface energy of 24 endings of 6 low-index faces that aren't polar, each in its smallest cell, at chemical potentials midway between those of the film's equilibria with its two neighbouring solids. In rev-vdW-DF2's tests of this slab with Cl, CO and an adatom, a finer k-mesh than the energies' moved an energy of adsorption by up to 0.009 eV (0.6%), a wider cell (where the site was the same) by 0.01 eV (0.7%), and more held layers by 0.06 eV (3.8%), where the percentages are of those energies' mean size.", "method": "Plane-wave PAW DFT in our DFT code. rev-vdW-DF2 made the structures and vibrations, from starts that learned potentials proposed, and r²SCAN+rVV10, optB88-vdW and RPBE are single points on those structures. optB88-vdW is close kin to rev-vdW-DF2, so their agreement shows little, and RPBE has no dispersion, so it binds large fragments too weakly. A star marks what is adsorbed. Each fragment is alone in its cell on a clean face, where a film that grows is crowded and rough. Energies are electronic, with no zero-point energy unless they say so. The slab is Ta27Si60, with its lowest 45 atoms held, in a cell of 1.53 nm² by 27.5 Å, with a dipole correction. Its k-mesh is 2×2 shifted for structures and 3×3 shifted for energies, which are extrapolated from a Gaussian smearing of 0.2 eV. Each energy had a search for lower electronic states. rev-vdW-DF2's also tested for a magnet, and the other methods have spin only where it found one. Wavenumbers are with the slab held still, so by the reduced mass the stretch of a bond to one of its atoms is too low, by up to about half where that atom is much the lighter. Reactants and products are each at their lowest found, and apart, from runs that aren't among those timed here. For a metal complex that any cycle doses, a whole silane, H2, O2, O3 and N2O, that is only among the forms in which it lands from the gas. Free molecules and solids were relaxed in rev-vdW-DF2 too, in cells and meshes of their own, and each method has one cutoff for them and the slab. Atoms count as bonded within 1.22 times the sum of their covalent radii plus 0.1 Å, and hollows of different stacking aren't told apart.", "search": "The learned potential PET-MAD began 18 scans and 40 guesses with the bonds half made, and refined the lowest, which it also tried at 24 other places. Another learned potential climbed from 32 copies of the lowest tops. DFT tried 4 of the lowest paths, and a lower one may exist. Moves between sites and conformers are taken to be faster than the step. One calculator jumped between all these structures, which is the likely cause of any warning on its trajectory's energy.", "known_errors": ["Against 15 barriers of small molecules on Ru, Rh, Ir and NiAl, derived from measurements (three are those of functionals that match molecular beams, one of them RPBE), the mean absolute error was 0.41 eV (46% of the mean size) in rev-vdW-DF2, 0.50 (55%) in r²SCAN+rVV10, 0.35 (39%) in optB88-vdW and 0.16 (18%) in RPBE. On average rev-vdW-DF2 put the 7 from the gas 0.56 eV (77%) too low, the 5 splittings on the surface 0.29 eV (31%) too low and the 3 recombinations 0.28 eV (22%) too high. In rev-vdW-DF2, 29 differences between them of over 0.2 eV (0.87 on average) were 58% off, and 86% had the right sign. So rev-vdW-DF2 missed our pass mark (0.2 eV and 25%, with differences under 50% off and 85% right in sign). RPBE met it. Trends between faces are barely tested. No measured case had a halogen, a precursor or a large ligand, or was on Mo or a silicide.", "A random 162 steps were searched again on PET-MAD alone, about three times as hard and from another seed. In rev-vdW-DF2 its top was over 0.1 eV lower (about 14% of a typical barrier) in 24, and that much higher in 11. Only 10 of the lower ones were converged saddles that lead to the products, and those were at most 0.5 eV lower.", "As a test of the program alone, VASP made r²SCAN+rVV10 single points on the same structures for 1099 steps of smaller fragments without spin. Its barriers differed from our DFT code's by a mean 0.004 eV (0.6% of their mean size), and by at most 0.03."], "outcome": "The top is a saddle that was converged on DFT's forces, with a negative curvature along its mode. DFT relaxations from its two sides gave the structures before and after it. Those could stop at 0.05 eV/Å, so either may be a shelf and no true minimum.", "top_above_the_reactants_eV": {"rev-vdW-DF2": 0.42, "r²SCAN+rVV10": 0.51, "optB88-vdW": 0.48, "RPBE": 0.66, "range": "0.24 eV, 46% of their mean size (0.09 eV without RPBE)"}, "top_above_the_free_molecule_eV": {"rev-vdW-DF2": -0.1, "r²SCAN+rVV10": -0.02, "optB88-vdW": -0.15, "RPBE": 0.93, "range": "1.08 eV, 360% of their mean size (0.13 eV without RPBE)", "signs": "differ, but only by RPBE's"}, "reaction_energy_eV": {"rev-vdW-DF2": -1.11, "r²SCAN+rVV10": -1.1, "optB88-vdW": -0.95, "RPBE": -0.55, "range": "0.56 eV, 60% of their mean size (0.16 eV without RPBE)", "signs": "agree"}, "rates": {"about": "By transition-state theory, at kT/h over the highest in free energy of the top and the two sides, with no tunnelling, diffusion or count of equivalent paths. Where two fragments meet, a constant is per site, and is to be multiplied by both coverages. The adsorbate's atoms vibrate harmonically on a rigid slab, with imaginary modes and those under 50 cm⁻¹ raised to that, which understates the entropy of what is loosely bound.", "°C": [200, 300, 400], "forward": {"rev-vdW-DF2_zero_point_change_to_the_top_eV": -0.03, "rev-vdW-DF2_prefactor_over_the_top_at_300_°C_per_s": "1.9e+12", "log10_rate_constant_per_s": {"rev-vdW-DF2": [8.1, 8.8, 9.4], "r²SCAN+rVV10": [7.2, 8.1, 8.7], "optB88-vdW": [7.4, 8.3, 8.9], "RPBE": [5.6, 6.8, 7.6], "range": [2.5, 2.0, 1.8], "range_without_RPBE": [0.9, 0.7, 0.7]}}, "backward": {"rev-vdW-DF2_zero_point_change_to_the_top_eV": 0.0, "rev-vdW-DF2_prefactor_over_the_top_at_300_°C_per_s": "2.7e+12", "log10_rate_constant_per_s": {"rev-vdW-DF2": [-3.9, -1.0, 1.0], "r²SCAN+rVV10": [-4.7, -1.7, 0.4], "optB88-vdW": [-2.9, -0.2, 1.7], "RPBE": [-0.4, 1.8, 3.4], "range": [4.3, 3.5, 3.0], "range_without_RPBE": [1.8, 1.5, 1.3]}}, "from_the_gas": {"about": "Of an ideal gas that is trapped at every collision, and then either leaves or takes this step, on 15 sites a nm².", "collisions_per_site_and_s_at_10_Pa": [4800.0, 4400.0, 4000.0], "log10_chance_per_collision": {"rev-vdW-DF2": [-4.0, -4.0, -3.9], "r²SCAN+rVV10": [-4.8, -4.6, -4.5], "optB88-vdW": [-3.3, -3.4, -3.5], "RPBE": [-14.9, -13.0, -11.6], "range": [11.6, 9.6, 8.1], "range_without_RPBE": [1.5, 1.2, 1.0]}}}, "in_rev-vdW-DF2": {"apart": {"SiBr3CH3*": "no bond to the slab", "Br*": "Br to 1 Si and 1 Ta", "SiBr2CH3*": "Si to 1 Ta; Br to 1 Ta"}, "along_the_path": {"before": {"eV_against_the_top_on_the_structures_mesh": -0.31, "parting_Si5–Br7_Å": 2.23, "bonded": "no bond to the slab"}, "top": {"eV_against_the_top_on_the_structures_mesh": 0.0, "parting_Si5–Br7_Å": 2.42, "bonded": "Si to 1 Si; Br to 1 Ta"}, "after": {"eV_against_the_top_on_the_structures_mesh": -1.09, "parting_Si5–Br7_Å": 3.64, "bonded": "Si to 1 Si; Br to 1 Si and 1 Ta"}}, "at_the_top": {"bonds_to_the_slab_Å": {"Si5–Si(s)": [2.88], "Br7–Ta(s)": [2.82]}, "own_bonds_Å": {"C1–H2": 1.1, "C1–H3": 1.1, "C1–H4": 1.1, "C1–Si5": 1.88, "Si5–Br6": 2.28, "Si5–Br7": 2.42, "Si5–Br8": 2.25}, "bader_charge_e": -0.18, "bader_charges_e": {"C1": -0.71, "H2": 0.04, "H3": 0.04, "H4": 0.05, "Si5": 2.22, "Br6": -0.64, "Br7": -0.55, "Br8": -0.63}, "work_function_eV": {"clean": 4.94, "with_it": 5.09}, "d_band_centre_of_the_bonded_atoms_when_clean_eV": 0.62, "largest_move_of_a_slab_atom_Å": 0.14, "wavenumbers_cm-1": "60i 19 21 37 53 60 99 116 122 140 145 198 261 319 389 679 758 790 1219 1380 1385 2933 3020 3032", "structure_Å": "C1 0.00 0.00 2.81; H2 0.25 -0.77 2.06; H3 0.53 0.93 2.55; H4 0.32 -0.32 3.81; Si5 -1.85 0.34 2.86; Br6 -2.12 1.02 5.02; Br7 -2.81 2.40 2.05; Br8 -3.22 -1.44 2.78; Si(s) -1.74 0.03 0.00; Ta(s) -3.34 2.02 -0.70"}}, "notes": ["SiBr3CH3* is taken as it lands from the gas, with no full bond from its Si to the slab. A form with one may be much lower, and may be the one in which it lands on another face.", "In RPBE the reactant lies above the free molecule at this structure, so that method's rates here mean little."], "run_times": ["a search for a fragment's poses with the learned potential PET-MAD (95 atoms): 535 s on 16 vCPUs (AMD EPYC).", "a search for a step's saddles with the learned potential PET-MAD (95 atoms): 1,239 s on 16 vCPUs (AMD EPYC).", "rev-vdW-DF2 search for a saddle and its ends in our DFT code, with the learned potential PET-MAD choosing the steps, 2 runs (95 atoms): 1,003 to 1,497 s each on 16 vCPUs (AMD EPYC).", "rev-vdW-DF2 relaxation of a slab in our DFT code (87 atoms): 36 s on 16 vCPUs (AMD EPYC).", "rev-vdW-DF2 single point on a slab in our DFT code, with a search for lower electronic states, 3 runs (87 to 95 atoms): 43 to 578 s each on 16 vCPUs (AMD EPYC).", "r²SCAN+rVV10 single point on a slab in our DFT code, with a search for lower electronic states, 2 runs (87 to 95 atoms): 309 to 363 s each on 16 vCPUs (AMD EPYC, Intel Xeon).", "optB88-vdW single point on a slab in our DFT code, with a search for lower electronic states, 2 runs (87 to 95 atoms): 106 to 292 s each on 16 vCPUs (AMD EPYC, Intel Xeon).", "RPBE single point on a slab in our DFT code, with a search for lower electronic states, 2 runs (87 to 95 atoms): 67 to 85 s each on 16 vCPUs (AMD EPYC).", "searches for saddles and their ends with a learned potential, and not DFT (95 atoms): 23 s on one shared H100.", "rev-vdW-DF2 force constants of an adsorbate by finite differences in our DFT code, 2 runs (95 atoms): 1,728 to 1,931 s each on 16 vCPUs (Intel Xeon)."]}